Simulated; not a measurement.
{"formula": "MnScO3", "space_group": "P6_3cm", "property": "effective masses", "method": {"name": "r²SCAN+U without spin–orbit coupling or phonons, as the bare bands' conductivity masses, averaged over each edge's carriers at 300 K", "program": "The DFT code and BoltzTraP2 26.3.1"}, "notes": ["A carrier's mass is the harmonic mean over directions.", "The distance to the next band is the least at one k-point, among the states within 0.1 eV of the edge.", "The masses are averaged over magnetic domains.", "A density-of-states mass is that of one band with both spins which would hold as many carriers.", "The moments are held in their order, which a real crystal may have lost at 300 K. Another order, even of nearly the same energy, can halve or double a heavy mass.", "These masses can depend strongly on the U, and with the same U two codes differed by a quarter in one of our tests. Real carriers in such a crystal may hop as small polarons, which are left out.", "The remaining notes are on the crystal's structure and ground state.", "In our tests on oxides, the gap in r²SCAN with a U missed measured ones by 0.5 eV on average, and was about as often too wide as too narrow.", "r²SCAN+U can choose the wrong magnetic order, or give one to a crystal that really has none."], "caution": "Some of these results are doubtful; see the notes after them.", "structure": {"cell": {"a": 5.838, "c": 11.18}, "sites": [["Mn", "6c", 0.3331, 0, 0], ["Sc", "2a", 0, 0, 0.2247], ["Sc", "4b", "1/3", "2/3", 0.2703], ["O", "2a", 0, 0, 0.0319], ["O", "4b", "1/3", "2/3", 0.4736], ["O", "6c", 0.3017, 0, 0.832], ["O", "6c", 0.366, 0, 0.1671]], "relaxed_in": "r²SCAN+U (U = 1.7 eV on Mn)", "starting_structure": "a calculated one from the Materials Project"}, "values": {"electron_mass_mₑ": 1.2, "electron_masses_by_direction_mₑ": {"in the ab plane": 0.88, "along c": 7.5}, "electron_density_of_states_mass_mₑ": 1.1, "effective_density_of_conduction_states_at_300_K_per_cm3": 2.8e+19, "conduction_bottom_at": "Γ", "distance_to_the_next_conduction_band_of_its_spin_eV": 0.0, "distance_to_the_conduction_bottom_of_the_other_spin_eV": 0.59, "hole_mass_mₑ": 5.2, "hole_masses_by_direction_mₑ": {"in the ab plane": 3.8, "along c": 24}, "hole_density_of_states_mass_mₑ": 4.7, "effective_density_of_valence_states_at_300_K_per_cm3": 2.5e+20, "valence_top_at": "Γ", "distance_to_the_next_valence_band_of_its_spin_eV": 0.0, "distance_to_the_valence_top_of_the_other_spin_eV": 0.52}, "ground_state": {"method": "r²SCAN+U", "program": "dft", "energy_above_hull_meV_per_atom": 0, "magnetic_order": "ferrimagnetic"}, "notes_on_the_results": {"notes": ["The gap of these bands, 1.36 eV, is well under HSE06's, 2.72, but HSE06 can overstate the gaps of such compounds, so either may be the nearer."], "on_the_method": {"known_error": "We have no test on magnets or on bands as narrow as its holes', whose masses depend strongly on the functional and the U, and whose real carriers often hop as small polarons."}}, "run_times": {"this_property": ["r²SCAN+U single point with band energies, 5 runs (30 atoms, 192 k-points, spin-polarised): from 76 s (bands at 40 k-points) to 3.1 min (bands at 320 k-points) on 16 vCPUs (AMD EPYC), summing to 11 min.", "BoltzTraP2, band interpolation and Boltzmann transport (30 atoms, 6 bands, 319 irreducible k-points): 4 s on 4 vCPUs (AMD EPYC).", "Together these used 3.1 vCPU-hours."]}}